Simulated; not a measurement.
{"formula": "Ca2MnPd4Ge3", "space_group": "P-4m2", "property": "orbital make-up of the electronic states", "method": {"name": "r²SCAN, with Löwdin's projections of the states", "program": "our DFT code", "known_error": "In our tests on 61 crystals, our DFT code and VASP agreed within 0.05 eV on a centre and 1 point on a share nine times in ten, but another choice of orbitals often changes a share by 10 to 60% of itself, and typically moves a centre by 0.1 eV, or by 0.3 for an early metal's d and 0.7 for a metal's p."}, "notes": ["Our DFT code projects the states on free atoms' orbitals, made orthogonal by Löwdin's method, and our own script averages over energy, so counts and shares are approximate.", "A shell's centre is the mean energy of the middle 80% of its filled states, over all its element's atoms, and its marks are the means around their 10% and 90% points. Its count includes its share of the bonds, so a formally empty shell has one too.", "Energies are from the Fermi level, and states are counted down to −12 eV, or −17 for Ge 4s and Ge 4p. A shell may have gaps between its marks, so its centre is a mean and needn't be a level. Weight in a distant band can pull a mark far out, and the centre too.", "Densities of states are of both spins, and are converged to about 5%, except beside narrow peaks and in dips. Those at the Fermi level are averaged over about 0.1 eV, so beside a steep edge they take in its tail.", "The rest of the states lies in shells that aren't named, such as most elements' outer s, or in no orbital, as between the atoms. Most metals' empty p shells aren't projected on, so their neighbours' counts and shares take in part of that weight.", "The empty d shell of Ca is projected on for the shares, and not for the counts.", "The d shell of Ca is wide enough to take in part of the neighbours' states, so its weight at the Fermi level can be too high.", "The remaining notes are on the crystal's structure and ground state.", "r²SCAN can give a metal moments that are too large, or that the real one lacks, and can choose the wrong order."], "values": {"filled_shells": {"Mn 3d": {"electrons_per_atom": 5.5, "centre_eV": -3.43, "lower_mark_eV": -4.8, "upper_mark_eV": -1.7}, "Pd 4d": {"electrons_per_atom": 9.3, "centre_eV": -3.68, "lower_mark_eV": -5.1, "upper_mark_eV": -2.1}, "Ge 4s": {"electrons_per_atom": 1.5, "centre_eV": -8.93, "lower_mark_eV": -10.1, "upper_mark_eV": -2.6}, "Ge 4p": {"electrons_per_atom": 3.2, "centre_eV": -3.18, "lower_mark_eV": -5.4, "upper_mark_eV": -0.5}}, "states_at_the_fermi_level_per_eV_per_atom": 0.48, "mean_states_per_eV_per_atom_in_ranges_from_the_fermi_level": {"−1.5 to 0 eV": 0.43, "−0.3 to 0 eV": 0.48, "0 to 0.3 eV": 0.48, "0 to 1.5 eV": 0.48}, "shares_at_the_fermi_level_percent": {"Ge 4p": 38, "Pd 4d": 23, "Ca 3d": 15, "Mn 3d": 6, "Ge 4s": 3, "the rest": 15}, "states_at_the_fermi_level_per_eV_per_atom_of_its_element": {"Ca 3d": 0.37, "Mn 3d": 0.3, "Pd 4d": 0.28, "Ge 4s": 0.045, "Ge 4p": 0.62}}, "structure": {"cell": {"a": 4.213, "c": 10.564}, "sites": [["Ca", "2g", 0, 0.5, 0.2541], ["Mn", "1a", 0, 0, 0], ["Pd", "1c", 0.5, 0.5, 0.5], ["Pd", "1d", 0, 0, 0.5], ["Pd", "2g", 0, 0.5, 0.8607], ["Ge", "1b", 0.5, 0.5, 0], ["Ge", "2g", 0, 0.5, 0.6295]], "relaxed_in": "r²SCAN", "starting_structure": "a calculated one from the Alexandria database"}, "ground_state": {"method": "r²SCAN", "program": "our DFT code", "energy_above_hull_meV_per_atom": 50, "magnetic_order": "antiferromagnetic"}, "notes_on_the_results": {"notes": ["Within 1.5 eV of the Fermi level the density of states, per eV and atom and averaged over about 0.1 eV, is highest (0.58) at −0.30 eV. Within 1.5 eV of the Fermi level it is lowest (0.26) at −1.40 eV."]}, "run_times": {"this_property": ["Our DFT code, r²SCAN single point with density of states, 2 runs (20 atoms, 6×6×6 k-mesh, 12×12×12 k-mesh for the density of states, spin-polarised): 4.4 to 5.2 min each on 16 vCPUs (Intel Xeon).", "Of these, the runs added for the analysis of the shells (methods run: r²SCAN) used 70 vCPU-minutes.", "Of these, the runs added for the analysis of the Fermi level (methods run: r²SCAN) used 83 vCPU-minutes.", "A calculation may also rest on runs that weren't added for it."]}}